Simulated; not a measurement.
{"formula": "Pd3Te4", "space_group": "C2/m", "property": "surface energy and work function", "of": {"face": "(0 0 1)", "terminations": ["half a plane of Pd, with Te at 1.11 Å beneath it as cut", "half a plane of Pd, with Te at 1.50 Å beneath it as cut"]}, "method": {"name": "r²SCAN on a slab", "program": "dft", "known_error": "In our r²SCAN tests, work functions were 0.2 eV too low on average and up to 0.7 (37 faces of 16 crystals), and five elements' mean surface energies within 21% of measurement; compounds' are untested."}, "notes": ["The surface stress is rough: in our test on one face of a metal, it went from 0.8 to 1.9 N/m with the mesh and the thickness.", "The cut leaves half of one plane on each side, and a face that ends in a whole plane can have very different values.", "The cut breaks 14.4 Pd–Te (2.71 to 2.80 Å) and 1.8 Pd–Pd (2.93 Å) bonds per nm², for the two new faces together.", "The slab's two sides differ, so its energy and stress are their means, and any pair of numbers is in the order of the terminations.", "The slab is bare and stoichiometric. A learned potential (PET-OMat) chose its cut and starting positions, from which r²SCAN relaxed it, with its middle held. A reconstruction may have been missed, and no other thickness was tried.", "The values leave out spin–orbit coupling."], "caution": "Some of these results are doubtful; see the notes after them.", "structure": {"cell": {"a": 13.255, "b": 4.177, "c": 7.005, "beta": 121.46}, "sites": [["Pd", "2a", 0, 0, 0], ["Pd", "4i", 0.259, 0, 0.2745], ["Te", "4i", 0.1178, 0, 0.4598], ["Te", "4i", 0.3651, 0, 0.0241]], "relaxed_in": "r²SCAN", "starting_structure": "a calculated one from the Alexandria database", "slab": {"atoms": 42, "thickness_A": 17.9, "surface_cell": {"a": 6.95, "b": 8.35, "gamma": 72.5}}}, "values": {"mean_surface_energy_J_per_m2": 0.52, "work_function_eV": [4.8, 4.77], "mean_tensile_surface_stress_averaged_over_directions_N_per_m": 1.1, "outer_atoms_move_out_from_slab_middle_A": [{"Pd": -2.05}, {"Pd": -0.34}]}, "ground_state": {"method": "r²SCAN", "program": "dft", "energy_above_hull_meV_per_atom": 12, "magnetic_order": "none"}, "notes_on_the_results": {"notes": ["Relaxing forms new Pd–Te bonds of 2.71 Å in place of severed ones.", "It moves Pd atoms by up to 2.1 Å, so the values are of a face that has rearranged, and may no longer end as it was cut.", "Another cut of this face gives 0.55 J/m², as the mean of its two sides.", "The remaining notes are on the crystal's structure and ground state.", "Learned potentials relaxed some other structures of this formula and put them higher, and DFT didn't calculate them, so one may still be lower."]}, "run_times": {"this_property": ["The learned potential PET-OMat, first guess at the structure, which DFT may not use (7 atoms): 11 s on 4 vCPUs (AMD EPYC).", "The learned potential PET-OMat, screening and relaxations of candidate slabs, 3 runs (at most 112 atoms): from 40 s (1 face) to 4.0 min (16 faces) on 16 vCPUs (AMD EPYC), summing to 5.5 min.", "r²SCAN relaxation in a fixed cell (21 atoms, 54 k-points, cell with vacuum, 5 steps): 28 s on 16 vCPUs (AMD EPYC).", "r²SCAN single point (21 atoms, 104 k-points, cell with vacuum): 4 s on one H100 GPU.", "r²SCAN single point, 2 runs (7 atoms): 67 s (1,144 k-points) and 73 s (1,248 k-points) on 4 vCPUs (Intel Xeon 6975P-C).", "r²SCAN relaxation in a fixed cell, 3 runs (cell with vacuum): from 45 s (21 atoms, 81 k-points, 5 steps) to 3.2 min (42 atoms, 30 k-points, 6 steps) on 16 vCPUs (AMD EPYC), summing to 4.9 min.", "r²SCAN single point, 5 runs: from 27 s (7 atoms, 1,144 k-points) to 3.3 min (42 atoms, 56 k-points, cell with vacuum) on 16 vCPUs, summing to 6.9 min.", "Together these used 4.9 vCPU-hours and 4 s of an H100.", "These runs were for 4 cuts of its faces together."]}}